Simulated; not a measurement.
{"material": "amorphous Nb₀.₈Ta₀.₂O₂.₅ on 4H-SiC", "family": "amorphous insulators on GaN and silicon carbide", "design": {"channel": "4H-SiC", "host": "Nb", "guest": "Ta", "share": 0.2, "nitrogen": 0}, "what": "one cell of amorphous Nb₀.₈Ta₀.₂O₂.₅", "formula": "Nb24Ta6O75", "method": "Quenched from the melt with the learned potential PET-MAD, which also gave the vibrations, and relaxed with its cell in r²SCAN (our DFT code). The gap with vibrations is from one snapshot, so its difference from the gap at rest is noisy. A gap is at Γ. It passes over one filled level for every 20 anions, and up to as many empty ones that are spread over fewer than ten atoms. Our DFT code is version 0.2.0, and VASP is version 6.6.1, in our patched build r10. PET-MAD gives forces in two ways, as the gradient of its energy and by a quicker direct prediction, which needn't agree with it. This cell was quenched with the gradient, and the glasses in the method's own check against measurements with the direct forces. The optical permittivity is from r²SCAN in VASP.", "check_against_measurements": {"summary": "Barriers for holes were compared with 18 photoemission values from three groups, mostly of simple oxides on GaN. A change of insulator within one group's values was 0.63 eV off, against 1.03 eV for predicting no change, but among the metal oxides alone it was hardly better than predicting no change. Barriers for electrons failed the same check (1.6 eV off, no better than no change), and oxynitrides, the interface's own dipole and the other properties are unchecked.", "properties": {"barrier for holes": {"bar": "missed, with an error in a change of 0.63 eV, where 0.5 was allowed and predicting no change gives 1.03", "least_change_taken_as_resolved": "0.65 eV"}}, "failed": {"barrier for electrons": "an error in a change of 1.63 eV, against a bar of 0.50 and 1.60 for predicting no change"}}, "known_limit": "Against 12 measured cases on GaN and SiC, ten of this method's conduction edges were within about 0.8 eV, as often high as low. MgO's was about 3 eV too low, and that of an oxide of Al and Ti 1.5 eV too high. So a change in the barrier for electrons between insulators was no better than predicting none.", "caveats": ["By our own rule, a cell is partly crystallised if its cations' strongest Bragg peak is over half a perfect crystal's. Glassy ones have 0.15 to 0.4 of it, and some lie between.", "The hybrid's gaps of these glasses can miss those of real films by about 2 eV either way. Silica's is 9.9 eV against a measured 8.9 (Afanas'ev and Stesmans, 2000), and MgO's barriers on GaN are 2.3 eV for holes and 0.1 for electrons, against a measured 1.2 and 2.8 (Supardan and colleagues, 2019)."], "quench_ps": 13.8, "partly_crystallised": false, "density_g_cm3": 4.408, "optical_permittivity_zz": 4.213, "gap_ev": {"r2scan": 3.396, "hse06": 4.421, "dielectric_dependent_pbe0": 5.071, "dielectric_dependent_pbe0_with_vibrations": 4.619}, "cations": {"Nb": {"anions_around": 5.25, "median_bond_angstrom": 1.929}, "Ta": {"anions_around": 5.667, "median_bond_angstrom": 1.948}}, "largest_force_left_ev_angstrom": 0.042, "structure_from_learned_potential": {"lattice_angstrom": [[12.035, 0.0, 0.0], [0.0, 12.035, 0.0], [0.0, 0.0, 12.035]], "sites_fractional": [["Nb", 0.7981, 0.0528, 0.5766], ["O", 0.4878, 0.8426, 0.1249], ["Nb", 0.3028, 0.3546, 0.1168], ["O", 0.5568, 0.1187, 0.0118], ["Nb", 0.0359, 0.0975, 0.4347], ["O", 0.7217, 0.5533, 0.2463], ["O", 0.9039, 0.8296, 0.0089], ["Nb", 0.2024, 0.7183, 0.4818], ["O", 0.143, 0.7898, 0.3538], ["O", 0.4216, 0.7005, 0.9727], ["Ta", 0.5046, 0.8317, 0.9675], ["O", 0.0651, 0.4458, 0.9091], ["O", 0.1295, 0.5785, 0.452], ["O", 0.4779, 0.939, 0.6565], ["O", 0.823, 0.3758, 0.8051], ["O", 0.7007, 0.0477, 0.4648], ["O", 0.9128, 0.1755, 0.3868], ["Nb", 0.6563, 0.6724, 0.3263], ["O", 0.1805, 0.0561, 0.1739], ["O", 0.0782, 0.7643, 0.5734], ["O", 0.5853, 0.2917, 0.7643], ["Nb", 0.0495, 0.8532, 0.9744], ["O", 0.0666, 0.3508, 0.3771], ["Nb", 0.6987, 0.0853, 0.9992], ["Nb", 0.0073, 0.7082, 0.7011], ["O", 0.1588, 0.2841, 0.102], ["Ta", 0.7275, 0.6368, 0.5743], ["O", 0.2329, 0.4787, 0.2587], ["O", 0.1646, 0.7328, 0.9806], ["O", 0.2745, 0.2683, 0.7254], ["O", 0.009, 0.971, 0.338], ["O", 0.546, 0.8073, 0.346], ["O", 0.9728, 0.147, 0.1788], ["O", 0.432, 0.1405, 0.8243], ["Nb", 0.1507, 0.1846, 0.7013], ["O", 0.3472, 0.1051, 0.6076], ["O", 0.4785, 0.5741, 0.6607], ["Ta", 0.4192, 0.7915, 0.2604], ["Nb", 0.3845, 0.5418, 0.2921], ["O", 0.5091, 0.7651, 0.7992], ["O", 0.0608, 0.004, 0.9778], ["O", 0.3353, 0.6916, 0.3721], ["Nb", 0.282, 0.6389, 0.0101], ["Nb", 0.7302, 0.2629, 0.7591], ["O", 0.7911, 0.2012, 0.6254], ["Nb", 0.3752, 0.6744, 0.7342], ["O", 0.2918, 0.6653, 0.6015], ["O", 0.4575, 0.1244, 0.3688], ["Nb", 0.3815, 0.1068, 0.9754], ["O", 0.7673, 0.1815, 0.0984], ["O", 0.51, 0.6311, 0.25], ["O", 0.2323, 0.1256, 0.964], ["O", 0.6815, 0.4871, 0.6073], ["O", 0.0787, 0.5921, 0.7362], ["Nb", 0.1387, 0.9198, 0.2673], ["O", 0.0247, 0.8141, 0.8205], ["O", 0.8429, 0.3607, 0.2431], ["O", 0.1893, 0.0704, 0.3765], ["O", 0.3092, 0.8259, 0.7473], ["O", 0.6964, 0.1863, 0.3113], ["Ta", 0.0901, 0.1451, 0.0696], ["O", 0.3996, 0.948, 0.9478], ["O", 0.3175, 0.9124, 0.2798], ["O", 0.5548, 0.1593, 0.5877], ["Nb", 0.8505, 0.5064, 0.1539], ["Nb", 0.3051, 0.9517, 0.6535], ["O", 0.2633, 0.8804, 0.5294], ["O", 0.7373, 0.9594, 0.6822], ["O", 0.2622, 0.4877, 0.0363], ["O", 0.7347, 0.7798, 0.2318], ["O", 0.3905, 0.0809, 0.1397], ["Nb", 0.0951, 0.4832, 0.3319], ["O", 0.5953, 0.6052, 0.4622], ["Nb", 0.324, 0.1062, 0.2751], ["Nb", 0.526, 0.4678, 0.5516], ["O", 0.9851, 0.5372, 0.2284], ["Nb", 0.96, 0.3518, 0.8994], ["O", 0.8595, 0.6551, 0.6585], ["Nb", 0.5879, 0.1819, 0.4316], ["O", 0.6115, 0.9341, 0.8735], ["O", 0.7331, 0.9509, 0.0692], ["O", 0.6492, 0.7526, 0.9935], ["Ta", 0.5977, 0.8794, 0.7257], ["O", 0.5841, 0.3326, 0.4529], ["O", 0.9846, 0.2177, 0.9746], ["Ta", 0.8369, 0.2115, 0.242], ["O", 0.0883, 0.8544, 0.1403], ["O", 0.3024, 0.2529, 0.2558], ["O", 0.7534, 0.1457, 0.859], ["O", 0.9481, 0.017, 0.5465], ["O", 0.4268, 0.4302, 0.1931], ["O", 0.3835, 0.274, 0.0219], ["O", 0.1804, 0.0284, 0.7248], ["Nb", 0.4343, 0.2118, 0.6849], ["O", 0.1038, 0.1834, 0.5524], ["O", 0.0341, 0.2534, 0.7704], ["Nb", 0.7665, 0.79, 0.0817], ["O", 0.781, 0.6855, 0.4362], ["O", 0.6526, 0.7564, 0.6369], ["O", 0.834, 0.6418, 0.0793], ["O", 0.3218, 0.6763, 0.1609], ["O", 0.4183, 0.4839, 0.4285], ["O", 0.3017, 0.5981, 0.8382], ["O", 0.8682, 0.42, 0.0286], ["O", 0.4407, 0.3579, 0.6193]]}, "structure_after_r2scan": {"lattice_angstrom": [[11.854, 0.128, 0.121], [0.128, 11.739, -0.473], [0.121, -0.473, 12.246]], "sites_fractional": [["Nb", 0.8045, 0.0575, 0.5669], ["O", 0.4869, 0.8316, 0.1296], ["Nb", 0.3089, 0.3612, 0.1128], ["O", 0.5671, 0.1321, 0.9991], ["Nb", 0.0414, 0.1516, 0.4271], ["O", 0.7115, 0.5626, 0.2248], ["O", 0.8793, 0.8674, 0.0263], ["Nb", 0.194, 0.7292, 0.4873], ["O", 0.1284, 0.816, 0.3774], ["O", 0.4386, 0.6957, 0.9736], ["Ta", 0.5366, 0.8246, 0.9719], ["O", 0.0491, 0.4643, 0.938], ["O", 0.1212, 0.5765, 0.4451], ["O", 0.4824, 0.9409, 0.6571], ["O", 0.8199, 0.3748, 0.8194], ["O", 0.7062, 0.0479, 0.4555], ["O", 0.8899, 0.1985, 0.3899], ["Nb", 0.649, 0.6881, 0.3269], ["O", 0.1792, 0.0531, 0.1716], ["O", 0.0742, 0.7622, 0.5947], ["O", 0.5767, 0.2811, 0.7829], ["Nb", 0.0387, 0.8453, 0.9907], ["O", 0.0774, 0.3182, 0.3767], ["Nb", 0.6971, 0.0574, 0.9921], ["Nb", 0.005, 0.686, 0.7081], ["O", 0.1619, 0.2918, 0.1044], ["Ta", 0.7349, 0.6282, 0.5553], ["O", 0.2315, 0.4813, 0.2564], ["O", 0.173, 0.743, 0.9847], ["O", 0.2863, 0.2889, 0.7426], ["O", 0.9983, 0.0074, 0.3331], ["O", 0.538, 0.8111, 0.3525], ["O", 0.9812, 0.1649, 0.1835], ["O", 0.4244, 0.1205, 0.8138], ["Nb", 0.1657, 0.2003, 0.6999], ["O", 0.3333, 0.1184, 0.6115], ["O", 0.4834, 0.5863, 0.6495], ["Ta", 0.4105, 0.7925, 0.2529], ["Nb", 0.3844, 0.5404, 0.3046], ["O", 0.5159, 0.7711, 0.7993], ["O", 0.0667, 0.9922, 0.9799], ["O", 0.3201, 0.6916, 0.3687], ["Nb", 0.2945, 0.6438, 0.0035], ["Nb", 0.7283, 0.2548, 0.7799], ["O", 0.7795, 0.2042, 0.6368], ["Nb", 0.3755, 0.6864, 0.7296], ["O", 0.2896, 0.6746, 0.5975], ["O", 0.4516, 0.1098, 0.363], ["Nb", 0.3913, 0.1015, 0.9656], ["O", 0.7817, 0.1261, 0.1027], ["O", 0.5033, 0.6301, 0.2538], ["O", 0.2381, 0.1155, 0.9681], ["O", 0.6868, 0.4794, 0.5896], ["O", 0.0823, 0.5645, 0.7212], ["Nb", 0.1237, 0.9305, 0.2745], ["O", 0.0001, 0.7773, 0.8456], ["O", 0.8176, 0.3575, 0.2378], ["O", 0.185, 0.0903, 0.3729], ["O", 0.3095, 0.8417, 0.7531], ["O", 0.6818, 0.1696, 0.2965], ["Ta", 0.0959, 0.1481, 0.0698], ["O", 0.4289, 0.9405, 0.9487], ["O", 0.3064, 0.9163, 0.2788], ["O", 0.545, 0.1584, 0.5813], ["Nb", 0.8464, 0.5005, 0.1595], ["Nb", 0.3083, 0.964, 0.6606], ["O", 0.2642, 0.8842, 0.538], ["O", 0.7432, 0.9575, 0.6628], ["O", 0.2789, 0.4891, 0.0281], ["O", 0.7275, 0.7881, 0.2303], ["O", 0.3982, 0.0757, 0.1298], ["Nb", 0.097, 0.4626, 0.3358], ["O", 0.6007, 0.5964, 0.4499], ["Nb", 0.3251, 0.1063, 0.2606], ["Nb", 0.5305, 0.464, 0.5443], ["O", 0.9827, 0.5096, 0.2461], ["Nb", 0.9616, 0.3533, 0.9062], ["O", 0.8666, 0.6349, 0.6397], ["Nb", 0.5841, 0.1659, 0.4221], ["O", 0.6442, 0.9289, 0.8648], ["O", 0.6599, 0.9195, 0.0609], ["O", 0.6684, 0.7134, 0.9827], ["Ta", 0.6062, 0.88, 0.7194], ["O", 0.5788, 0.3227, 0.447], ["O", 0.9922, 0.2177, 0.9763], ["Ta", 0.8304, 0.2046, 0.2441], ["O", 0.0662, 0.85, 0.1525], ["O", 0.308, 0.257, 0.247], ["O", 0.7635, 0.1368, 0.8655], ["O", 0.958, 0.0543, 0.5369], ["O", 0.4322, 0.4279, 0.1939], ["O", 0.3899, 0.2709, 0.0143], ["O", 0.1766, 0.0439, 0.7308], ["Nb", 0.4403, 0.2204, 0.6911], ["O", 0.1092, 0.2132, 0.559], ["O", 0.0449, 0.27, 0.7775], ["Nb", 0.7709, 0.7721, 0.0831], ["O", 0.782, 0.69, 0.4237], ["O", 0.658, 0.7485, 0.6305], ["O", 0.871, 0.6451, 0.0932], ["O", 0.3181, 0.6874, 0.1558], ["O", 0.4108, 0.4796, 0.4334], ["O", 0.3049, 0.6097, 0.8303], ["O", 0.8473, 0.4112, 0.0324], ["O", 0.4528, 0.3644, 0.6272]]}, "run_times": ["r²SCAN and HSE06 on the channel's crystal in our DFT code (8 atoms): 8 s on 16 vCPUs (Intel Xeon).", "melt and quench of the insulator on the channel with PET-MAD, 10 runs (271 atoms): 1,265 to 3,935 s each on 16 vCPUs (AMD EPYC).", "r²SCAN relaxation of the stack in our DFT code, 10 runs (367 atoms): 213 to 912 s each on 16 vCPUs (AMD EPYC, Intel Xeon).", "melt, quench and vibrations of the glass with PET-MAD, on its energy's gradient, 6 runs (105 atoms): 2,993 to 3,252 s each on 4 vCPUs (AMD EPYC).", "r²SCAN relaxation of the glass in our DFT code, 6 runs (105 atoms): 166 to 667 s each on 16 vCPUs (AMD EPYC, Intel Xeon).", "levels of the glass in our DFT code, once with HSE06 and twice with dielectric-dependent PBE0, 6 runs (105 atoms): 359 to 580 s each on 16 vCPUs (AMD EPYC, Intel Xeon)."]}